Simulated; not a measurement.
{"formula": "Ti2V4Al3", "space_group": "C2/m", "property": "orbital make-up of the electronic states", "method": {"name": "r²SCAN, with Löwdin's projections of the states", "program": "our DFT code", "known_error": "In our tests on 61 crystals, our DFT code and VASP agreed within 0.05 eV on a centre and 1 point on a share nine times in ten, but another choice of orbitals often changes a share by 10 to 60% of itself, and typically moves a centre by 0.1 eV, or by 0.3 for an early metal's d and 0.7 for a metal's p."}, "notes": ["Our DFT code projects the states on free atoms' orbitals, made orthogonal by Löwdin's method, and our own script averages over energy, so counts and shares are approximate.", "A shell's centre is the mean energy of the middle 80% of its filled states, over all its element's atoms, and its marks are the means around their 10% and 90% points. Its count includes its share of the bonds, so a formally empty shell has one too.", "Energies are from the Fermi level, and states are counted down to −17 eV. A shell may have gaps between its marks, so its centre is a mean and needn't be a level. Weight in a distant band can pull a mark far out, and the centre too.", "Densities of states are of both spins, and are converged to about 5%, except beside narrow peaks and in dips. Those at the Fermi level are averaged over about 0.1 eV, so beside a steep edge they take in its tail.", "The rest of the states lies in shells that aren't named, such as most elements' outer s, or in no orbital, as between the atoms. Most metals' empty p shells aren't projected on, so their neighbours' counts and shares take in part of that weight.", "The remaining notes are on the crystal's structure and ground state.", "r²SCAN can give a metal moments that are too large, or that the real one lacks, and can choose the wrong order.", "r²SCAN's large moments on V made several metals' volumes over 5% too large in our tests."], "caution": "The crystal's structure or ground state is in some doubt; see the notes after the results.", "values": {"filled_shells": {"Ti 3d": {"electrons_per_atom": 3.0, "centre_eV": -1.6, "lower_mark_eV": -3.7, "upper_mark_eV": -0.4}, "V 3d": {"electrons_per_atom": 3.9, "centre_eV": -1.33, "lower_mark_eV": -3.0, "upper_mark_eV": -0.3}, "Al 3p": {"electrons_per_atom": 2.5, "centre_eV": -2.78, "lower_mark_eV": -5.8, "upper_mark_eV": -0.8}}, "states_at_the_fermi_level_per_eV_per_atom": 0.65, "mean_states_per_eV_per_atom_in_ranges_from_the_fermi_level": {"−1.5 to 0 eV": 1.15, "−0.3 to 0 eV": 0.76, "0 to 0.3 eV": 0.57, "0 to 1.5 eV": 0.82}, "shares_at_the_fermi_level_percent": {"V 3d": 59, "Ti 3d": 21, "Al 3p": 9, "the rest": 10}, "states_at_the_fermi_level_per_eV_per_atom_of_its_element": {"Ti 3d": 0.62, "V 3d": 0.86, "Al 3p": 0.18}}, "structure": {"cell": {"a": 9.295, "b": 4.348, "c": 8.067, "beta": 122.84}, "sites": [["Ti", "4i", 0.3254, 0, 0.7771], ["V", "4i", -0.0002, 0, 0.6622], ["V", "4i", 0.3417, 0, 0.1148], ["Al", "2a", 0, 0, 0], ["Al", "4i", 0.3428, 0, 0.4501]], "relaxed_in": "r²SCAN", "starting_structure": "a calculated one from the Alexandria database"}, "ground_state": {"method": "r²SCAN", "program": "our DFT code", "energy_above_hull_meV_per_atom": 90, "magnetic_order": "antiferromagnetic"}, "notes_on_the_results": {"notes": ["Within 1.5 eV of the Fermi level the density of states, per eV and atom and averaged over about 0.1 eV, is highest (1.46) at −1.10 eV. It stays above half of that from −2.43 to −0.08 eV, which reaches beyond those 1.5 eV. Within 1.5 eV of the Fermi level it is lowest (0.38) at +0.40 eV.", "The remaining notes are on the crystal's structure and ground state.", "The crystal's relaxation moved far from the starting structure."]}, "run_times": {"this_property": ["Our DFT code, r²SCAN single point with density of states (18 atoms, 324 k-points, 1,792-point k-mesh for the density of states, spin-polarised): 4.7 min on 16 vCPUs (Intel Xeon)."]}}